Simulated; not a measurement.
{"formula": "SrLa3Cu4O10", "space_group": "Pm", "property": "altermagnetism and spin splitting", "method": {"name": "r²SCAN", "program": "dft", "known_error": "Its classing of a given order agreed with a second analysis for all 137 antiferromagnets in our tests, so it is as sure as the calculated order and structure."}, "notes": ["These values belong to the calculated collinear order, which may well not be the real one, and another order would have others.", "The remaining notes are on the crystal's structure and ground state.", "Without a U, r²SCAN can turn an insulating oxide or halide with moments into a metal.", "r²SCAN can give a metal moments that are too large, or that the real one lacks, and can choose the wrong order."], "structure": {"cell": {"a": 5.459, "b": 3.858, "c": 10.554, "beta": 90.13}, "sites": [["Sr", "1a", 0.0058, 0, 0.0006], ["La", "1a", 0.111, 0, 0.4984], ["La", "1a", 0.4985, 0, 0.7818], ["La", "1a", 0.6085, 0, 0.2734], ["Cu", "1b", 0.0188, 0.5, 0.7465], ["Cu", "1b", 0.0894, 0.5, 0.2459], ["Cu", "1b", 0.5201, 0.5, 0.028], ["Cu", "1b", 0.5927, 0.5, 0.5324], ["O", "1a", 0.0169, 0, 0.7376], ["O", "1a", 0.0873, 0, 0.2491], ["O", "1a", 0.5141, 0, 0.0343], ["O", "1a", 0.5866, 0, 0.535], ["O", "1b", 0.2649, 0.5, 0.9116], ["O", "1b", 0.2996, 0.5, 0.6372], ["O", "1b", 0.3665, 0.5, 0.3537], ["O", "1b", 0.7466, 0.5, 0.8499], ["O", "1b", 0.787, 0.5, 0.1458], ["O", "1b", 0.8684, 0.5, 0.4267]], "relaxed_in": "r²SCAN", "starting_structure": "a calculated one from the Materials Project"}, "values": {"is_altermagnet": false, "largest_spin_moment_within_a_sphere_μB": 0.43}, "ground_state": {"method": "r²SCAN", "program": "dft", "energy_above_hull_meV_per_atom": 6, "magnetic_order": "antiferromagnetic"}, "notes_on_the_results": {"notes": ["In the calculated order, spins are opposed in all of the Cu2–Cu2 pairs at 3.86 Å and in all of the Cu4–Cu4 pairs at 3.86 Å. An element's sites are numbered as they come in the structure. The real crystal's pattern can be another.", "It isn't an altermagnet, since a translation takes one spin's atoms to the other's, which makes the two spins' bands the same at every k-point. None of the orders that were searched is one."]}}